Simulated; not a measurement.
{"defect": "Nb in place of Hf", "place": "0.5 Å into the amorphous HfO₂ from interface 2, amorphous InGa₃Zn₂O₈ over amorphous HfO₂", "stack": "amorphous HfO₂ on amorphous InGa₃Zn₂O₈", "series": ["an impurity on one Hf site of amorphous HfO₂ (at atom Hf169) in a stack of amorphous HfO₂ on amorphous InGa₃Zn₂O₈, by its element"], "model": "The clean cell has 260 atoms and is 11.0 × 11.0 Å in the plane. It repeats 14 Å of amorphous InGa₃Zn₂O₈ and 12 Å of amorphous HfO₂, with no vacuum. The periodic stack has 14 Å of amorphous InGa₃Zn₂O₈ and 12 Å of amorphous HfO₂, with two abrupt interfaces and no hydrogen. Both glasses were melted and quenched together, with walls to keep their cations from mixing, on the learned potential NEP89, and then annealed on the learned potential PET-MAD, while a restraint kept the layers from polarising along the normal. This one was chosen from 8 that r²SCAN relaxed, by their energies, gaps, built-in fields and odd coordinations. It was quenched as InGaZnO₄, and Ga then replaced half of the In, evenly in depth and on the sites with fewer neighbours. r²SCAN aged it by keeping whichever of 601 local disturbances lowered it, and relaxed its atoms and its period at a fixed area. The glass rearranged on that replacement, with atoms moving by up to 2.3 Å, so a site may have other neighbours than in the InGaZnO₄ stack. It is one model of many possible local structures.", "method": "Plane-wave PAW DFT in our DFT code, with waves that fade out about a cutoff of 510 eV and end at 561, the one k-point (¼, ¼, ¼) and 0.01 eV of Gaussian smearing. The meta-GGA r²SCAN and the screened hybrid HSE06 each relaxed all the atoms, at a fixed lattice. The learned potential PET-MAD, which knows no charge, relaxed 44 starts near this site and proposed 10 forms. Rough neutral single points, and then the relaxed states' orbitals, suggested which charges could be stable with the Fermi level between about -0.2 and 4.5 eV on HSE06's scale below. No charge past ±4 was tried, nor past ±2 in a cell that differs from the clean one only by an O atom or an added H. r²SCAN relaxed the likeliest forms, and some that were built by rule, with the charge +1, 0, −1, −2, −3 or −4. In each charge that it held, it also relaxed any new form among the lowest two that another learned potential found from those forms and 32 or more distortions. That search had two rounds, whose starts and forms are counted together, repeats included. The second had more and other distortions, and handed up to twice as many forms to r²SCAN. HSE06 relaxed the lowest of them and further starts, with the charge +1, 0 or −1. Each charge's lowest state was then solved again, in every functional, with a free spin and a search for lower electronic states. A charge counts only if it stays at the defect. Its periodic images are removed by this study's own solution of Komsa and Pasquarello's model, with a Gaussian charge and a fitted dipole between layers of calculated permittivity, lined up at the far atoms. As a check, HSE06 relaxed each state again in a cell of twice the area, without that search. A layer's band edges are calculated apart, in the same functional on a k-mesh, and lined up by the potential at its inner atoms. They are the bulk material's, and lack a thin layer's confinement, though a monolayer's are those of the lone sheet. A crystal's have r²SCAN's shift from spin–orbit coupling, which nothing else has, and a glass's lie in the tails of its bands. No energy has vibrations or temperature.", "known_errors": "Against 10 measured levels of dangling bonds at Si and SiC under SiO₂, HSE06 was 0.58 eV off on average (28% of the gap). That failed our check, as it did no better between like cases than predicting no change. On Si its +1/0 levels were on average 0.31 eV too low (28%), and its 0/−1 levels 0.13 eV too high (12%). On SiC those of a C adatom over a second-layer C, which may not be the measured centre, were 2.01 eV too high (62%). Against 46 measured levels of main-group defects in bulk crystals, placed in the middle of such stacks' channels, HSE06 gave a value for 43, and was 0.13 eV off on average (7% of the gap). That missed our marks, but beat predicting no change between like cases. Against 24 measured levels of transition metals placed likewise, HSE06 was 0.18 eV off on average (13% of the gap). That passed our check. Against 9 measured levels in insulators, which are less surely assigned, HSE06 gave a value for 7, and was 0.54 eV off on average (8% of the insulator's calculated gap), mostly too low. That missed our marks, but beat predicting no change between like cases. Against 36 measured valence offsets at insulators, HSE06 was 0.73 eV off on average (36% of their size), mostly too low. That missed our marks, but beat predicting no change between like cases. HSE06's isotropic hyperfine couplings were a median of 22% from 9 measured ones. That missed our marks, but beat predicting no change between like cases. A 4×4 k-mesh moved r²SCAN's formation energies of seven defects by up to 0.03 eV (about 1%) in a stack on Si that is 12 Å wide, and a Si vacancy's by 0.18 eV (about 5%) in one of 11 Å. The search for forms had one round unless the method says two, and it can miss a lower one, above all in a glass. After one round, a harder search put some charge over 0.1 eV lower in r²SCAN in 18 of 70 random defects, by 0.55 eV on average (19% of those formation energies) and up to 1.3. After two, a third round did so in 8 of 50 others, by 0.47 eV on average (23% of those formation energies) and up to 1.0. A state with fewer than two unpaired electrons had our DFT code's light search for lower electronic states, and its standard one lowered none of 180 such states. In 139 defects, VASP's r²SCAN levels on the same structures differed by 0.02 eV on average (0.8% of the first layer's HSE06 gap).", "notes": ["The defect may have further levels in its own layer's wider gap, since a charge whose orbital lies in the bands of amorphous InGa₃Zn₂O₈ can't be kept on it here.", "In HSE06 the valence band of amorphous HfO₂ reaches into the gap of amorphous InGa₃Zn₂O₈, to 0.07 eV, so a level or a Fermi level under that lies in that band.", "At a level outside the gap of amorphous InGa₃Zn₂O₈, one of the two charges would in time give its carrier to those bands. It stays at the defect here, since this thin cell's gap is wider or its own atoms hold it."], "conventions": "Edges, levels and orbitals count from each functional's own valence edge of amorphous InGa₃Zn₂O₈, where that layer comes nearest to the defect. A formation energy has the Fermi level there, and exchanges atoms with bcc Nb and hcp Hf. A solid element has its r²SCAN structure, a dense k-mesh, and no spin unless it's Cr, Mn, Fe, Co or Ni. A hybrid's energy for a metal is a doubtful zero, as the program often warned there of an unstable state, and its search lowered Co and Ni by 0.1 to 0.3 eV an atom. Atoms keep their numbers in the clean stack. The near atoms' places count from the defect's centre, with z across the layers. Each is at its periodic image nearest that, so a bond may cross the cell's edge. An IAO charge is an atom's charge in our DFT code's intrinsic atomic orbitals. A distortion includes any shift of whole layers against each other, which so small a cell can exaggerate.", "the_site_in_the_clean_stack_in_HSE06": {"atoms": [{"atom": "Hf169", "bonds_angstrom": ["O 1.991", "O 2.019", "O 2.087", "O 2.107", "O 2.166", "O 2.169"], "iao_charge": 1.53}]}, "band_edges_eV": {"HSE06": {"amorphous InGa₃Zn₂O₈": {"valence": 0.0, "conduction": 2.86}, "amorphous HfO₂": {"valence": 0.07, "conduction": 5.62}}, "HISS": {"amorphous InGa₃Zn₂O₈": {"valence": 0.0, "conduction": 3.81}, "amorphous HfO₂": {"valence": 0.14, "conduction": 6.49}}, "TASK": {"amorphous InGa₃Zn₂O₈": {"valence": 0.0, "conduction": 2.71}, "amorphous HfO₂": {"valence": -0.09, "conduction": 5.23}}, "r²SCAN": {"amorphous InGa₃Zn₂O₈": {"valence": 0.0, "conduction": 1.71}, "amorphous HfO₂": {"valence": -0.07, "conduction": 4.37}}}, "lowest held charges as the Fermi level rises through the gap of amorphous InGa₃Zn₂O₈": {"HSE06": ["+1"], "HISS": ["+1"], "TASK": ["+1"], "r²SCAN": ["+1"]}, "charge_transition_levels": [{"charges": "+1/0", "eV": {"HSE06": 3.61, "HISS": 3.97, "TASK": 3.13}, "against amorphous InGa₃Zn₂O₈": {"over the conduction edge": ["HSE06", "HISS", "TASK"]}, "in_HSE06": {"both_charges_can_be_the_lowest": true, "mass_weighted_distortion_angstrom_root_u": 7.0, "note": "The two charges differ in their bonds, so the distortion and any relaxation energy include that rebonding, which may have a barrier.", "from the edges of amorphous InGa₃Zn₂O₈, eV": {"over_valence": 3.61, "under_conduction": -0.75}, "from the edges of amorphous HfO₂, eV": {"over_valence": 3.54, "under_conduction": 2.01}, "at the fixed atoms of charge 0": {"vertical_level_eV": 2.41, "relaxation_energy_eV": 1.2}, "eV in a cell of twice the area": 3.54}}], "charge_states": [{"charge": "+1", "formation_energy_eV": {"HSE06": -0.63, "HISS": -1.13, "r²SCAN": 0.33}, "in_HSE06": {"net_spin_moment_mu_B": 0, "atoms": [{"atom": "Nb261", "bonds_angstrom": {"O186": 1.876, "O98": 1.935, "O244": 1.947, "O94": 2.0, "O86": 2.062, "O62": 2.142}, "iao_charge": 1.82}, {"atom": "Zn49", "bonds_angstrom": {"O228": 1.95, "O96": 1.976, "O110": 2.007}, "bond_angles_degrees": [117.1, 119.0, 119.7], "iao_charge": 1.48, "iao_charge_in_the_clean_stack": 1.47}, {"atom": "O98", "bonds_angstrom": {"Nb261": 1.935, "In38": 2.164, "Hf148": 2.376}, "bond_angles_degrees": [89.4, 108.5, 145.2], "iao_charge": -0.83, "iao_charge_in_the_clean_stack": -0.99}], "new_bonds_angstrom": {"O62–Nb261": 2.14, "O86–Nb261": 2.06, "O94–Nb261": 2.0, "O98–Nb261": 1.93, "O186–Nb261": 1.88, "O244–Nb261": 1.95}, "broken_bonds_angstrom": {"Zn49–O98": 3.04}, "largest_move_of_a_host_atom_angstrom": {"within 5 Å": 0.69, "beyond": 0.33}, "localised_orbitals": [{"eV": 4.44, "spin": "both", "filling": 0.0, "share_on_the_near_atoms": 0.85, "largest_shares": {"Nb261": 0.53}}, {"eV": 4.54, "spin": "both", "filling": 0.0, "share_on_the_near_atoms": 0.76, "largest_shares": {"Nb261": 0.47, "O186": 0.08}}, {"eV": 5.03, "spin": "both", "filling": 0.0, "share_on_the_near_atoms": 0.67, "largest_shares": {"Nb261": 0.4, "O98": 0.07}}], "included_correction_for_periodic_images_eV": 0.03, "near_atoms_angstrom": {"Nb261": [-0.01, 0.02, -0.05], "O186": [1.53, 0.92, 0.54], "O98": [-0.24, -1.44, 1.19], "O244": [-0.39, 1.44, -1.33], "O94": [1.12, -1.4, -0.89], "O86": [-1.49, -1.01, -1.05], "O62": [-1.18, 1.06, 1.41], "Hf148": [-0.51, -2.93, -0.64], "Zn53": [2.57, -1.96, 0.46], "In38": [-1.15, -0.67, 3.0], "Zn44": [2.41, 0.5, 2.35], "O189": [2.5, 1.33, -1.95], "O208": [0.66, -0.24, -3.38], "O134": [0.59, 0.64, 3.4], "Ga35": [-0.14, 2.34, 2.63], "Hf149": [-0.71, 3.43, -0.82], "Ga31": [-2.85, 1.92, 1.1], "O110": [2.49, -1.67, 2.33], "Zn49": [1.34, -3.05, 3.22], "O228": [-0.42, -2.53, 3.9], "O96": [1.69, -4.94, 2.77]}}, "change of HSE06's formation energy in a cell of twice the area, eV": 0.07}, {"charge": "0", "formation_energy_eV": {"HSE06": 2.98, "HISS": 2.84}, "in_HSE06": {"net_spin_moment_mu_B": 1, "atoms": [{"atom": "Nb261", "bonds_angstrom": {"O186": 1.884, "O86": 2.063, "O244": 2.063, "O94": 2.105, "O98": 2.108, "O62": 2.178}, "iao_charge": 1.57}], "new_bonds_angstrom": {"O62–Nb261": 2.18, "O86–Nb261": 2.06, "O94–Nb261": 2.11, "O98–Nb261": 2.11, "O186–Nb261": 1.88, "O244–Nb261": 2.06}, "largest_move_of_a_host_atom_angstrom": {"within 5 Å": 0.14, "beyond": 0.06}, "hirshfeld_spins": {"Nb261": 0.78}, "hyperfine_couplings_MHz": [{"atom": "Nb261", "isotope": "Nb-93", "isotropic": -290.2, "principal_values": [-487.2, -213.8, -169.5]}, {"atom": "O62", "isotope": "O-17", "isotropic": -12.4, "principal_values": [-19.1, -9.3, -8.8]}, {"atom": "O244", "isotope": "O-17", "isotropic": 2.5, "principal_values": [-9.4, 8.1, 8.8]}, {"atom": "O98", "isotope": "O-17", "isotropic": -1.6, "principal_values": [-9.1, 1.7, 2.5]}], "localised_orbitals": [{"eV": 2.77, "spin": "up", "filling": 1.0, "share_on_the_near_atoms": 0.95, "largest_shares": {"Nb261": 0.65}}, {"eV": 5.09, "spin": "up", "filling": 0.0, "share_on_the_near_atoms": 0.8, "largest_shares": {"Nb261": 0.48, "O186": 0.08}}, {"eV": 5.39, "spin": "up", "filling": 0.0, "share_on_the_near_atoms": 0.4, "largest_shares": {"Nb261": 0.23, "O186": 0.05}}, {"eV": 5.43, "spin": "down", "filling": 0.0, "share_on_the_near_atoms": 0.5, "largest_shares": {"Nb261": 0.27, "O186": 0.05}}], "included_correction_for_periodic_images_eV": 0.0, "near_atoms_angstrom": {"Nb261": [0.0, 0.0, 0.0], "O186": [1.56, 0.91, 0.52], "O86": [-1.5, -1.04, -0.96], "O244": [-0.37, 1.47, -1.4], "O94": [1.16, -1.48, -0.96], "O98": [-0.11, -1.68, 1.27], "O62": [-1.23, 1.06, 1.45], "Hf148": [-0.46, -2.94, -0.63], "In38": [-1.16, -0.66, 2.96], "Zn53": [2.61, -1.92, 0.37], "Zn44": [2.43, 0.52, 2.33], "O189": [2.49, 1.32, -1.99], "O208": [0.68, -0.26, -3.42], "O134": [0.58, 0.64, 3.39], "Ga35": [-0.15, 2.34, 2.64], "Hf149": [-0.69, 3.39, -0.84], "Ga31": [-2.85, 1.95, 1.1]}}, "change of HSE06's formation energy in a cell of twice the area, eV": 0.0}], "to_add_to_HSE06's_formation_energies_eV": {"with Hf from amorphous HfO₂ that is in equilibrium with the element O": -10.39}, "charges_tried_and_not_held": {"HSE06": {"−1": "an electron lay in the stack's own empty states, wholly or in part"}, "r²SCAN": {"0": "an electron lay in the stack's own empty states, wholly or in part", "−1": "an electron lay in the stack's own empty states, wholly or in part", "−2": "an electron lay in the stack's own empty states, wholly or in part", "−3": "an electron lay in the stack's own empty states, wholly or in part", "−4": "an electron lay in the stack's own empty states, wholly or in part"}}, "agreement_of_the_functionals": {"formation_energies_of_one_sign": "1 of 2"}, "run_times": ["r²SCAN relaxation in our DFT code (260 atoms): 227 s on 16 vCPUs (AMD EPYC).", "search of the defect's forms with the learned potential PET-MAD, 2 runs (260 atoms): 239 to 304 s each on 16 vCPUs (AMD EPYC).", "r²SCAN single point with a search for lower states in our DFT code (260 atoms): 201 s on 32 vCPUs (AMD EPYC).", "r²SCAN rough single points on the proposed forms in our DFT code, 2 runs (260 atoms): 127 to 284 s each on 16 vCPUs (AMD EPYC 9755).", "r²SCAN relaxation in our DFT code, 11 runs (260 atoms): 15 to 36 s each on one H100.", "relaxations with a learned potential, and not DFT, 2 runs (260 atoms): 8 to 14 s each on one shared H100.", "r²SCAN single point with a search for lower states in our DFT code (260 atoms): 18 s on one H100.", "HSE06 relaxation in our DFT code (260 atoms): 405 s on 32 vCPUs (AMD EPYC).", "HSE06 single point with a search for lower states in our DFT code (260 atoms): 1,134 s on 32 vCPUs (AMD EPYC).", "HSE06 relaxation in our DFT code, 5 runs (260 to 520 atoms): 24 to 165 s each on one H100.", "HSE06 single point with a search for lower states in our DFT code, 3 runs (260 atoms): 64 to 93 s each on one H100.", "HISS single point with a search for lower states in our DFT code, 2 runs (260 atoms): 90 to 138 s each on one H100.", "HISS single point with a search for lower states in our DFT code (260 atoms): 1,857 s on 32 vCPUs (Intel Xeon).", "TASK single point with a search for lower states in our DFT code, 2 runs (260 atoms): 19 to 24 s each on one H100.", "TASK single point with a search for lower states in our DFT code (260 atoms): 219 s on 32 vCPUs (AMD EPYC).", "HSE06 relaxation in our DFT code (520 atoms): 54 s on one H200."]}